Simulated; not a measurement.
{"formula": "NaLiWS4", "space_group": "Cmcm", "property": "refractive index and optical absorption", "method": {"name": "r²SCAN+rVV10 by independent particles, moved to HSE06's gap, without excitons, local fields, phonons or spin–orbit coupling", "program": "dft", "known_error": "In our tests on 54 crystals with direct gaps over 1.2 eV, it missed the refractive index measured below the gap by 3% on average, while Abbe numbers were about a quarter too high, and absorption near the edge was often only half the measured."}, "notes": ["If p, d or f levels of W form a band edge, spin–orbit coupling mixes them, which can brighten a weak or forbidden transition, though not one that parity forbids, and can shrink the spread between polarisations.", "The onsets share the error of HSE06's gap. In our tests on 150 semiconductors to which it gave 1 to 4 eV, HSE06 missed the measured gap by 0.3 eV on average, and was up to about 1 eV too narrow in ionic ones.", "Coordinates of k are in the reciprocal axes of the conventional cell.", "The remaining notes are on the crystal's structure and ground state.", "The gap in r²SCAN+rVV10 is typically 20 to 30% too narrow, by our tests."], "values": {"refractive_index_at_long_wavelengths": 2.31, "electronic_permittivity": 5.33, "refractive_index_at_589_nm": 2.53, "refractive_index_at_589_nm_by_polarisation": {"along a": 2.49, "along b": 2.56, "along c": 2.53}, "birefringence_at_long_wavelengths": 0.048, "birefringence_at_589_nm": 0.07, "abbe_number": null, "onset_of_direct_absorption_at_1_per_μm_eV": 2.7, "onset_above_band_gap_eV": 0.32, "onset_of_direct_absorption_at_10_per_μm_eV": 3.04, "direct_absorption_at_589_nm_per_μm": 0, "efficiency_of_an_ideal_solar_cell_0.5_μm_thick_by_direct_absorption_percent": 7.6}, "structure": {"cell": {"a": 7.538, "b": 11.241, "c": 7.917}, "sites": [["Na", "4a", 0, 0, 0], ["Li", "4c", 0, 0.3635, 0.25], ["W", "4c", 0, 0.6357, 0.25], ["S", "8f", 0, 0.2533, 0.5243], ["S", "8g", 0.2331, 0.517, 0.25]], "relaxed_in": "r²SCAN+rVV10", "starting_structure": "a calculated one from the Alexandria database"}, "ground_state": {"method": "r²SCAN+rVV10", "program": "dft", "energy_above_hull_meV_per_atom": 61, "magnetic_order": "none"}, "notes_on_the_results": {"notes": ["Every transition is moved up by 0.59 eV, which makes the least direct gap 2.64 eV, as in HSE06. The band gap in HSE06 is 2.38 eV, and without phonons nothing is absorbed between the two.", "The transition across r²SCAN+rVV10's least direct gap, at a point near k = (0, 0.74, 0), is forbidden or nearly so: its Kane energy 2|p|²/m is under 0.01 eV. The first transition at that point whose mean Kane energy is 1 eV or more lies 1.70 eV higher.", "Some polarisation reaches 1 per μm at 2.67 eV, and at 2.97 eV all of them do, a spread of 0.30 eV. By axis, it is first reached at 2.78 eV along a, 2.67 eV along b and 2.97 eV along c.", "Up to 10 eV, the mean ε₂, smoothed by 0.1 eV, has peaks of 7.1 at 3.7 eV, 8.2 at 4.9 eV and 6.1 at 7.3 eV.", "The mean index rises by 0.2501 from 656 to 486 nm, for an Abbe number of 6.1, which doesn't count, since the crystal absorbs at or near those wavelengths.", "Sunlight (AM1.5G) offers 7.7 mA/cm² above the band gap of 2.38 eV, of which a film 500 nm thick on a mirror, with no reflection at its front, absorbs 4.0 by direct transitions. With only the radiative loss of a perfect absorber with that gap, a film's efficiency would be 7.6%."]}, "run_times": {"this_property": ["HSE06 single point with band energies (14 atoms, 36 k-points, bands at 3 k-points): 24 s on 16 vCPUs (Intel Xeon).", "r²SCAN+rVV10 single point with independent-particle optics (14 atoms, 48 k-points, 122 bands, k·p interpolation between the k-points): 52 s on 4 vCPUs (Intel Xeon).", "r²SCAN+rVV10 single point with independent-particle optics (14 atoms, 48 k-points, 1 k-point for the optics, 35 empty bands): 26 s on 4 vCPUs (Intel Xeon).", "Together these used 12 vCPU-minutes."]}}